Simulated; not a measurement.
{"formula": "NbPd6Au2", "space_group": "P4_2/mnm", "property": "optical response and colour of a metal", "method": {"name": "r²SCAN", "program": "dft", "known_error": "In our tests on 21 metals, its reflectance near 633 nm missed the measured one by 4 percentage points in the median, but by 19 to 28 in copper, TiN and AuAl₂, and in an earlier test by 38 in VN."}, "notes": ["The spectrum is that of independent particles, without local fields or spin–orbit coupling. The free electrons' damping isn't calculated, but taken as 0.1 eV. The transitions between bands are smeared by 0.1 eV, and their lifetimes, which would smooth peaks and dips, are left out.", "A reflectance is a flat surface's at normal incidence, and the colour is that of its mirror reflection in daylight. They and ε are means over polarisations. The film is free-standing and has that mean ε, and the sunlight is AM1.5G. The sphere is far smaller than the wavelength, and a value for a range is a mean over photon energy.", "r²SCAN puts the filled d bands of Au too high, so any transitions from them begin too low, in a true metal by some tenths of an eV.", "The lowest plasmon is taken as the first energy at which ε₁ rises through zero with an ε₂ under 2, or under 5 if that zero is sharp."], "values": {"unscreened_plasma_energy_of_free_electrons_eV": 4.09, "polarisation_of_plasmon_and_onset": "none, as they are those of the mean ε", "lowest_plasmon_eV": null, "interband_onset_eV": null, "reflectance_percent": {"450 nm": 64, "550 nm": 64, "633 nm": 62, "650 nm": 62}, "permittivity_at_633_nm": {"ε1": -0.54, "ε2": 33}, "interband_ε2": {"0.5 eV": 52, "0.75 eV": 42, "1 eV": 44, "1.25 eV": 39, "1.5 eV": 37, "2 eV": 33, "3 eV": 18, "5 eV": 5.1}, "plasmonic_quality_−ε1/ε2_at_633_nm": 0.02, "colour_CIELAB": {"L*": 84, "a*": -1, "b*": -1, "C*": 1}, "sunlight_absorbed_by_an_opaque_piece_percent": 36, "daylight_through_a_10_nm_film_percent": 13, "width_of_hyperbolic_range_eV": 0.0, "absorption_of_a_small_sphere_in_water_um2_per_um3": {"400 to 700 nm": 10, "700 to 1350 nm": 3.4}, "mean_interband_ε2_from_800_to_2500_nm": 41}, "structure": {"cell": {"a": 8.35, "c": 4.037}, "sites": [["Nb", "2a", 0, 0, 0], ["Pd", "4f", 0.3427, 0.3427, 0], ["Pd", "8i", 0.0041, 0.328, 0], ["Au", "4g", 0.3288, 0.6712, 0]], "relaxed_in": "r²SCAN", "starting_structure": "a calculated one from the Alexandria database"}, "ground_state": {"method": "r²SCAN", "program": "dft", "energy_above_hull_meV_per_atom": 19, "magnetic_order": "none"}, "notes_on_the_results": {"notes": ["The mean ε₁ first rises through zero at 0.69 eV, but with an ε₂ of 45 that is too damped to count as a plasmon. The mean ε has no plasmon up to 24 eV.", "The mean ε₂ of the transitions between bands is already over 1 at 0.3 eV, the lowest energy that is looked at, so no onset is given.", "At 633 nm, by axis, ε is 1.3 + 35i across c and −4.2 + 30i along c.", "The absorption of a small sphere of it in water has no strong, clear peak between 0.5 and 5 eV, but rises to 105 μm² per μm³ by 5 eV. The sphere's plasmon needs ε₁ near −3.5 and a small ε₂.", "From 1.62 eV to 1.83 eV, ε₁ is negative for one polarisation and positive for another, and that is the widest of several such stretches. But to count as hyperbolic it has to be larger in size than ε₂ in both, and no such range is 0.05 eV wide. Within that stretch it comes nearest at 1.75 eV, where ε is 2.0 + 41i across c and −2.0 + 36i along c."]}, "run_times": {"this_property": ["r²SCAN single point with independent-particle optics (18 atoms, 216 k-points, 316 bands, k·p interpolation between the k-points): 7.5 min on 4 vCPUs (Intel Xeon)."]}}